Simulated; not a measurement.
{"series": "Binding of L, with a charge of −2, to give Mn(III) with 1 × L, at a net charge of +1", "what_changes": "the ligand L", "about": "These values are gathered from the members' own records, and the series may have further members that aren't given here. A pair of members is compared in the methods that have both. The methods disagree on it if two put it in opposite orders, each by more than any stated margin, and it's otherwise too close to tell if one is within that margin. Signs are counted likewise. A percentage is null where the mean size is within the margin. Agreement between methods doesn't show that they're right.", "quantities": [{"quantity": "log₁₀ K of binding, with 12 outer waters", "methods_and_checks": ["Single points in def2-TZVPD and SMD water, with any CCSD(T) in a local approximation (DLPNO) and near its basis limit, on B3LYP-D4's structures and vibrations of the lowest forms that a learned potential proposed, at 25 °C. Any CCSD(T) has ωB97M-V's outer waters. All methods share their arrangements, which scatter by about 6 kJ/mol a solute, so small differences between members may be chance. Against 553 binding constants that were measured, or follow from measured constants, ωB97M-V's values with 12 outer waters were 2.5 powers of ten off on average (50% of their mean size), with a mean error of +1.8. The other methods' average misses were: PBE0-D3(BJ) 3.3, r²SCAN-D4 2.9, CCSD(T) 2.5 (on 131). Between like-charged cases that differ only in the ion or the ligand, the 2741 changes were off by 67% of their measured mean size, and 92% of the 1754 of a power of ten or more had the right sign. Within one oxidation state, the 2708 changes were off by 67% of their measured mean size, and 92% of the 1736 of a power of ten or more had the right sign. The check of ωB97M-V, whose marks were 2 powers of ten, 50% and 85%, was missed."], "members": [{"member": "1-hydroxyethane-1,1-diphosphonate, as C₂H₆O₇P₂²⁻", "note": "[Mn(H₂O)₆]³⁺ + C₂H₆O₇P₂²⁻ ⇌ [Mn(C₂H₆O₇P₂)(H₂O)₄]⁺ + 2 H₂O.", "ωB97M-V": 10.6, "PBE0-D3(BJ)": 12.3, "r²SCAN-D4": 10.7}, {"member": "L-tartrate, as C₄H₄O₆²⁻", "note": "[Mn(H₂O)₆]³⁺ + C₄H₄O₆²⁻ ⇌ [Mn(C₄H₄O₆)(H₂O)₄]⁺ + 2 H₂O.", "ωB97M-V": 10.3, "PBE0-D3(BJ)": 11.5, "r²SCAN-D4": 11.2}, {"member": "malonate, as C₃H₂O₄²⁻", "note": "[Mn(H₂O)₆]³⁺ + C₃H₂O₄²⁻ ⇌ [Mn(C₃H₂O₄)(H₂O)₄]⁺ + 2 H₂O. Its record lists a doubt.", "ωB97M-V": 13.8, "PBE0-D3(BJ)": 14.8, "r²SCAN-D4": 14.4}, {"member": "oxalate, as C₂O₄²⁻", "note": "[Mn(H₂O)₆]³⁺ + C₂O₄²⁻ ⇌ [Mn(C₂O₄)(H₂O)₄]⁺ + 2 H₂O.", "ωB97M-V": 13.8, "PBE0-D3(BJ)": 14.7, "r²SCAN-D4": 14.8}, {"member": "phosphate, as HPO₄²⁻", "note": "[Mn(H₂O)₆]³⁺ + HPO₄²⁻ ⇌ [Mn(H₂PO₄)(OH)(H₂O)₄]⁺ + H₂O.", "ωB97M-V": 10.0, "PBE0-D3(BJ)": 9.9, "r²SCAN-D4": 9.4}, {"member": "sulfate, as SO₄²⁻", "note": "[Mn(H₂O)₆]³⁺ + SO₄²⁻ ⇌ [Mn(SO₄)(H₂O)₅]⁺ + H₂O.", "ωB97M-V": 8.8, "PBE0-D3(BJ)": 11.1, "r²SCAN-D4": 10.1}], "agreement": {"margin": 0.5, "all methods": {"on_each_member's_sign": {"agree": 6, "disagree": 0}, "on_each_pair's_order": {"agree": 10, "disagree": 1, "too_close_to_tell": 4}}, "PBE0-D3(BJ) against ωB97M-V": {"on_each_member's_sign": {"agree": 6, "disagree": 0}, "on_each_pair's_order": {"agree": 10, "disagree": 1, "too_close_to_tell": 4}, "mean_difference": 1.17, "mean_absolute_difference_as_percent_of_the_mean_size": 10.7, "mean_absolute_difference_in_changes_between_members_as_percent_of_their_mean_size": 39.8}, "r²SCAN-D4 against ωB97M-V": {"on_each_member's_sign": {"agree": 6, "disagree": 0}, "on_each_pair's_order": {"agree": 11, "disagree": 1, "too_close_to_tell": 3}, "mean_difference": 0.55, "mean_absolute_difference_as_percent_of_the_mean_size": 6.7, "mean_absolute_difference_in_changes_between_members_as_percent_of_their_mean_size": 34.1}}}, {"quantity": "log₁₀ K of binding, with no outer waters", "methods_and_checks": ["Single points in def2-TZVPD and SMD water, with any CCSD(T) in a local approximation (DLPNO) and near its basis limit, on B3LYP-D4's structures and vibrations of the lowest forms that a learned potential proposed, at 25 °C. Each species' form was chosen by ωB97M-V, allowing for outer waters, and so needn't be its lowest without them, or in another method. Against 553 binding constants that were measured, or follow from measured constants, ωB97M-V's values with no outer waters were 9.3 powers of ten off on average (185% of their mean size), with a mean error of +9.3. The other methods' average misses were: PBE0-D3(BJ) 10.0, r²SCAN-D4 10.1, LC-ωPBE-D3(BJ) 10.4, CCSD(T) 9.1 (on 188). Between like-charged cases that differ only in the ion or the ligand, the 2741 changes were off by 121% of their measured mean size, and 93% of the 1754 of a power of ten or more had the right sign. Within one oxidation state, the 2708 changes were off by 120% of their measured mean size, and 93% of the 1736 of a power of ten or more had the right sign. The check of ωB97M-V, whose marks were 2 powers of ten, 50% and 85%, was missed."], "members": [{"member": "1-hydroxyethane-1,1-diphosphonate, as C₂H₆O₇P₂²⁻", "note": "[Mn(H₂O)₆]³⁺ + C₂H₆O₇P₂²⁻ ⇌ [Mn(C₂H₆O₇P₂)(H₂O)₄]⁺ + 2 H₂O.", "ωB97M-V": 29.6, "PBE0-D3(BJ)": 31.5, "r²SCAN-D4": 30.7, "LC-ωPBE-D3(BJ)": 31.2}, {"member": "L-tartrate, as C₄H₄O₆²⁻", "note": "[Mn(H₂O)₆]³⁺ + C₄H₄O₆²⁻ ⇌ [Mn(C₄H₄O₆)(H₂O)₄]⁺ + 2 H₂O.", "ωB97M-V": 29.6, "PBE0-D3(BJ)": 30.2, "r²SCAN-D4": 31.3, "LC-ωPBE-D3(BJ)": 30.2}, {"member": "malonate, as C₃H₂O₄²⁻", "note": "[Mn(H₂O)₆]³⁺ + C₃H₂O₄²⁻ ⇌ [Mn(C₃H₂O₄)(H₂O)₄]⁺ + 2 H₂O. Its record lists a doubt.", "ωB97M-V": 33.3, "PBE0-D3(BJ)": 34.6, "r²SCAN-D4": 35.9, "LC-ωPBE-D3(BJ)": 34.1}, {"member": "oxalate, as C₂O₄²⁻", "note": "[Mn(H₂O)₆]³⁺ + C₂O₄²⁻ ⇌ [Mn(C₂O₄)(H₂O)₄]⁺ + 2 H₂O.", "ωB97M-V": 32.6, "PBE0-D3(BJ)": 33.4, "r²SCAN-D4": 35.0, "LC-ωPBE-D3(BJ)": 33.0}, {"member": "phosphate, as HPO₄²⁻", "note": "[Mn(H₂O)₆]³⁺ + HPO₄²⁻ ⇌ [Mn(H₂PO₄)(OH)(H₂O)₄]⁺ + H₂O.", "ωB97M-V": 34.0, "PBE0-D3(BJ)": 35.3, "r²SCAN-D4": 36.2, "LC-ωPBE-D3(BJ)": 34.3}, {"member": "sulfate, as SO₄²⁻", "note": "[Mn(H₂O)₆]³⁺ + SO₄²⁻ ⇌ [Mn(SO₄)(H₂O)₅]⁺ + H₂O.", "ωB97M-V": 22.5, "PBE0-D3(BJ)": 24.3, "r²SCAN-D4": 26.1, "LC-ωPBE-D3(BJ)": 22.6}], "agreement": {"margin": 0.5, "all methods": {"on_each_member's_sign": {"agree": 6, "disagree": 0}, "on_each_pair's_order": {"agree": 13, "disagree": 1, "too_close_to_tell": 1}}, "PBE0-D3(BJ) against ωB97M-V": {"on_each_member's_sign": {"agree": 6, "disagree": 0}, "on_each_pair's_order": {"agree": 14, "disagree": 0, "too_close_to_tell": 1}, "mean_difference": 1.28, "mean_absolute_difference_as_percent_of_the_mean_size": 4.2, "mean_absolute_difference_in_changes_between_members_as_percent_of_their_mean_size": 13.3}, "r²SCAN-D4 against ωB97M-V": {"on_each_member's_sign": {"agree": 6, "disagree": 0}, "on_each_pair's_order": {"agree": 13, "disagree": 0, "too_close_to_tell": 2}, "mean_difference": 2.27, "mean_absolute_difference_as_percent_of_the_mean_size": 7.5, "mean_absolute_difference_in_changes_between_members_as_percent_of_their_mean_size": 21.5}, "LC-ωPBE-D3(BJ) against ωB97M-V": {"on_each_member's_sign": {"agree": 6, "disagree": 0}, "on_each_pair's_order": {"agree": 13, "disagree": 0, "too_close_to_tell": 2}, "mean_difference": 0.633, "mean_absolute_difference_as_percent_of_the_mean_size": 2.1, "mean_absolute_difference_in_changes_between_members_as_percent_of_their_mean_size": 12.8}}}, {"quantity": "the product's shortest bond from the centre to that ligand, in Å", "methods_and_checks": ["B3LYP-D4 in C-PCM water, with no outer waters. Each species' form was chosen by ωB97M-V, allowing for outer waters, and so needn't be its lowest without them, or in another method."], "members": [{"member": "1-hydroxyethane-1,1-diphosphonate, as C₂H₆O₇P₂²⁻", "note": "In [Mn(C₂H₆O₇P₂)(H₂O)₄]⁺.", "B3LYP-D4": 1.865}, {"member": "L-tartrate, as C₄H₄O₆²⁻", "note": "In [Mn(C₄H₄O₆)(H₂O)₄]⁺.", "B3LYP-D4": 1.815}, {"member": "malonate, as C₃H₂O₄²⁻", "note": "In [Mn(C₃H₂O₄)(H₂O)₄]⁺.", "B3LYP-D4": 1.867}, {"member": "oxalate, as C₂O₄²⁻", "note": "In [Mn(C₂O₄)(H₂O)₄]⁺.", "B3LYP-D4": 1.892}, {"member": "phosphate, as HPO₄²⁻", "note": "In [Mn(H₂PO₄)(OH)(H₂O)₄]⁺.", "B3LYP-D4": 1.923}, {"member": "sulfate, as SO₄²⁻", "note": "In [Mn(SO₄)(H₂O)₅]⁺.", "B3LYP-D4": 1.837}]}]}